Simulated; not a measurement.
{"formula": "Ag2PdF6", "space_group": "P4_2/mnm", "property": "Seebeck coefficient against doping and temperature", "of": {"carriers": "holes"}, "method": {"name": "Boltzmann equation at a constant relaxation time, on r²SCAN's bands with spin–orbit coupling", "program": "The DFT code and BoltzTraP2 26.3.1", "known_error": "In our tests on 18 doped crystals with gaps under 1 eV in r²SCAN, it missed 76 measured coefficients by 24 μV/K in the median, and nine in ten by under 100. Our checks add no k-points between the lines that a note describes, so a value can occasionally be off by several times what they show, above all where many bands cross near an edge, as in a supercell."}, "notes": ["Each mass is that of one parabolic band with as many holes and the same conductivity or Seebeck coefficient. Those are of the holes alone, and count the undoped crystal's own among them.", "The values without an axis are for grains of all orientations side by side.", "While one sign of carrier conducts, the coefficient depends on how the relaxation time changes with energy, and not on its length. The second set of values has scattering in proportion to the density of states, which in doped crystals missed measurements by more, nearly always falling short, and sometimes had the wrong sign.", "Doping only moves the Fermi level in the static crystal's bands, which is crude at 10²¹ per cm³. Phonon drag and polarons are left out, and whether the crystal can be so doped or so heated isn't calculated.", "The remaining notes are on the crystal's structure and ground state.", "r²SCAN puts Cu's and Ag's filled d levels too high, so such a compound's gap is typically 1 to 2 eV too narrow, and can close."], "caution": "Some of these results are doubtful; see the notes after them.", "structure": {"cell": {"a": 5.101, "c": 10.359}, "sites": [["Ag", "4e", 0, 0, 0.3374], ["Pd", "2a", 0, 0, 0], ["F", "4f", 0.2701, 0.2701, 0], ["F", "8j", 0.3173, 0.3173, 0.3606]], "relaxed_in": "r²SCAN", "starting_structure": "a calculated one from the Open Quantum Materials Database"}, "values": {"net_doping_per_cm3": [1e+18, 1e+19, 1e+20, 1e+21], "seebeck_coefficient_microvolt_per_K": {"300 K": [791, 593, 395, 203], "600 K": [740, 657, 460, 262], "900 K": [-413, 44, 485, 303]}, "seebeck_coefficient_with_scattering_by_density_of_states_microvolt_per_K": {"300 K": [714, 515, 319, 143], "600 K": [246, 625, 436, 245], "900 K": [-571, -484, 399, 298]}, "seebeck_coefficient_by_axis_microvolt_per_K": {"a": {"300 K": [791, 593, 396, 203], "600 K": [711, 652, 455, 257], "900 K": [-454, -41, 476, 297]}, "c": {"300 K": [789, 591, 393, 203], "600 K": [874, 678, 479, 284], "900 K": [735, 700, 521, 324]}}, "conductivity_over_relaxation_time_1e18_per_ohm_m_s": {"300 K": [0.0043, 0.043, 0.43, 3.9], "600 K": [0.0029, 0.027, 0.27, 2.6], "900 K": [0.062, 0.046, 0.22, 2.1]}, "conductivity_over_relaxation_time_by_axis_1e18_per_ohm_m_s": {"a": {"300 K": [0.0053, 0.053, 0.53, 4.8], "600 K": [0.0036, 0.033, 0.33, 3.1], "900 K": [0.09, 0.061, 0.26, 2.5]}, "c": {"300 K": [0.0023, 0.023, 0.23, 2.0], "600 K": [0.0016, 0.016, 0.16, 1.5], "900 K": [0.0065, 0.016, 0.14, 1.4]}}, "undoped_seebeck_coefficient_microvolt_per_K": {"600 K": -646, "900 K": -445}, "undoped_seebeck_coefficient_with_scattering_by_density_of_states_microvolt_per_K": {"600 K": -851, "900 K": -568}, "undoped_seebeck_coefficient_by_axis_microvolt_per_K": {"a": {"600 K": -690, "900 K": -480}, "c": {"600 K": 1019, "900 K": 732}}, "undoped_conductivity_over_relaxation_time_1e18_per_ohm_m_s": {"600 K": 0.002, "900 K": 0.068}, "undoped_conductivity_over_relaxation_time_by_axis_1e18_per_ohm_m_s": {"a": {"600 K": 0.003, "900 K": 0.099}, "c": {"600 K": 0.00016, "900 K": 0.0058}}, "undoped_carriers_of_each_sign_per_cm3": {"600 K": 9.8e+16, "900 K": 4.1e+18}, "fermi_level_below_the_valence_band_top_eV": {"300 K": [-0.18, -0.12, -0.06, 0.0], "600 K": [-0.42, -0.3, -0.18, -0.06], "900 K": [-0.55, -0.48, -0.31, -0.13]}, "conductivity_mass_in_electron_masses": {"300 K": [6.5, 6.5, 6.6, 7.3], "600 K": [10, 10, 10, 11], "900 K": [13, 13, 13, 13]}, "seebeck_mass_in_electron_masses": {"300 K": [10, 10, 10, 9.9], "600 K": [8.3, 8.3, 8.3, 8.1], "900 K": [7.6, 7.6, 7.6, 7.5]}, "highest_power_factor_over_relaxation_time_1e10_W_per_m_K2_s": {"300 K": 16, "600 K": 18, "900 K": 19}, "doping_at_that_power_factor_per_cm3": {"300 K": 1e+21, "600 K": 1e+21, "900 K": 1e+21}, "seebeck_coefficient_at_that_power_factor_microvolt_per_K": {"300 K": 203, "600 K": 262, "900 K": 303}, "gap_of_these_bands_eV": 0.98}, "ground_state": {"method": "r²SCAN", "program": "dft", "energy_above_hull_meV_per_atom": 0, "magnetic_order": "none"}, "notes_on_the_results": {"notes": ["The undoped crystal's own electrons and holes change the coefficient by 10 μV/K or more up to 10¹⁸ per cm³ at 600 K and up to 10²⁰ at 900 K, and the second set's often at heavier doping and lower temperature too. Those values, of which some even have their sign reversed, hang on the gap, and on giving electrons and holes the same relaxation time. r²SCAN usually makes a gap too narrow.", "The holes are so heavy that they may hop rather than move in bands, which the calculation assumes.", "The bands have a gap of 0.98 eV, against a gap of 1.01 eV without spin–orbit coupling.", "Within 0.3 eV of their top, the valence bands have maxima at a point near k = (0.38, 0.01, 0.03) (4 valleys), at a point near k = (0.31, 0, 0) (4 valleys, 0.04 eV lower), at X (2 valleys, shared by 2 bands, 0.13 eV lower) and at Z (one valley, 0.24 eV lower). Here k is in the reciprocal axes of the conventional cell. Valleys with a barrier of under 15 meV between them count as one. Where two bands cross, the interpolation can make the crossing look like a valley.", "The sums count the calculated bands' states within 1.2 eV of the band edges, with BoltzTraP2's limit on the Fermi function's argument (fd._FD_XMAX) set to 60. For the second set, our script finds the mean squared velocity at each energy in bins of 0.005 meV, on up to eight randomly shifted k-meshes.", "BoltzTraP2 interpolated the bands from 308 k-points that symmetry leaves distinct, and misses further points near the edges by about 1 meV. The crystal's lattice planes lie up to 10.4 Å apart, so each k-point near a band edge was put on a line of 12 across the zone, at right angles to those planes. As a check, the sums were repeated with lines of half as many, and with a Fourier series that is smoother from one line to the next, each time with other random shifts. That changes the given tables of Seebeck coefficients and conductivities by 4% or less, with a coefficient's size taken as at least 86 μV/K and at most 500.", "The undoped values hang on the gap, and the coefficient above all on the assumption that electrons and holes have the same relaxation time. At 600 K they hold only for a perfect crystal, since a real one's defects can outnumber so few carriers. At 300 K so few carriers cross the gap that they aren't given.", "The highest power factor is sought among the dopings of 10¹⁷ to 10²¹ per cm³ that give the coefficient the carriers' own sign, and leave the Fermi level within 0.5 eV of the gap. At 300, 600 and 900 K it is still rising at one of those limits."]}, "run_times": {"this_property": ["r²SCAN+SOC single point with band energies, 3 runs (18 atoms, 75 k-points): from 17 s (bands at 51 k-points) to 66 s (bands at 96 k-points) on 16 vCPUs, summing to 1.8 min.", "r²SCAN+SOC single point with band energies (18 atoms, 75 k-points, bands at 183 k-points): 72 s on 16 vCPUs (Intel Xeon).", "BoltzTraP2, band interpolation and Boltzmann transport, 3 runs (18 atoms, 20 bands): from 13 s (308 irreducible k-points) to 15 s (205 irreducible k-points) on 4 vCPUs (AMD EPYC), summing to 43 s.", "BoltzTraP2, band interpolation and search for valleys (18 atoms, 20 bands, 131 irreducible k-points): 3 s on 4 vCPUs (AMD EPYC).", "Together these used 51 vCPU-minutes."]}}